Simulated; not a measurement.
{"formula": "MnRh7", "space_group": "Fm-3m", "property": "altermagnetism and spin splitting", "method": {"name": "r²SCAN", "program": "dft", "known_error": "Its classing of a given order agreed with a second analysis for all 137 antiferromagnets in our tests, so it is as sure as the calculated order and structure."}, "notes": ["The remaining notes are on the crystal's structure and ground state.", "r²SCAN can give a metal moments that are too large, or that the real one lacks, and can choose the wrong order."], "caution": "The crystal's structure or ground state is in some doubt; see the notes after the results.", "structure": {"cell": {"a": 7.603}, "sites": [["Mn", "4a", 0, 0, 0], ["Rh", "4b", 0.5, 0.5, 0.5], ["Rh", "24d", 0, 0.25, 0.25]], "relaxed_in": "r²SCAN", "starting_structure": "a calculated one from the Open Quantum Materials Database"}, "values": {"is_altermagnet": false, "largest_spin_moment_within_a_sphere_μB": 3.84}, "ground_state": {"method": "r²SCAN", "program": "dft", "energy_above_hull_meV_per_atom": 0, "magnetic_order": "antiferromagnetic"}, "notes_on_the_results": {"notes": ["In the calculated order, spins are opposed in 2/3 of the Mn–Mn pairs at 5.38 Å and in none at 7.60 Å. The real crystal's pattern can be another.", "It isn't an altermagnet, since a translation takes one spin's atoms to the other's, which makes the two spins' bands the same at every k-point. None of the orders that were searched is one.", "The remaining notes are on the crystal's structure and ground state.", "In its magnetic order, a distortion strains the crystal by up to 0.2%, which is averaged out in the structure that is given."]}}